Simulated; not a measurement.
{"property": "energy of a planar fault", "host": "Zr", "host_structure": "hcp", "fault": "I1 stacking fault on (0 0 0 1)", "condition": "+3% of normal strain", "series": ["The I1 stacking fault on (0 0 0 1) in hcp Zr, by normal strain"], "definition": "The energy is the excess over the perfect crystal, for each unit of the fault's area. The strain lies along the normal, with the plane's lattice held. Every functional's energy is at r²SCAN's constant normal stress, and counts the work done against that, which is most of the strain's effect, so their agreement on it says little.", "method": "r²SCAN, with plane waves and PAW, in a periodic cell of 9 atoms with no vacuum, and one fault in its 24 Å. The stacking defines the structure, so none was searched for. The atoms and the cell relaxed along the normal, keeping the threefold symmetry. The plane waves faded out smoothly about a cutoff of 300 eV, with Gaussian smearing of 0.2 eV, and energies are taken to zero width. It was relaxed on 19×19×3 (generalised) k-points, and its energy is on 34×34×5 (generalised). The DFT code's search for lower electronic states ran on each final structure, and included magnetic ones. PBEsol, RPBE and LDA repeated it as single points on r²SCAN's structures, at 300, 300 and 300 eV. The structures were scaled by 0.986 for PBEsol, 1.007 for RPBE and 0.976 for LDA, which brings the pure host to that functional's own volume. There is no spin–orbit coupling, and no vibration or temperature. Neighbours are listed out to 3.89 Å, or to 1.22 times the nearest one's distance if that is more.", "known_errors": "Against measured intrinsic faults in eight fcc metals, three of them from compilations, the median error was 7% (11 mJ/m²) in r²SCAN, 9% in PBEsol and 21% in RPBE. Other stackings weren't checked, nor any hcp metal but Co. Cells half as long again moved 14 faults' energies by 1.2 mJ/m² (0.5%) on average, and at most by 9 (2.5%). A metal's expansion is an estimate, corrected by the finer mesh's stress and a guessed stiffness, and can differ by 0.05 Å from its relaxed structure's. The effect of strain or of carriers hasn't been checked against measurements.", "fault_energy_mJ_per_m2": {"r2SCAN": 159, "PBEsol": 147, "RPBE": 136, "LDA": 145}, "agreement": "The methods agree on the sign. They span 23, or 16% of their mean size.", "at_the_fault_r2SCAN": {"energy_for_each_cell_of_the_plane_meV": 90.2, "area_of_that_cell_ang2": 9.12, "on_the_coarser_mesh_mJ_per_m2": 158, "expansion_along_the_normal_ang": 0.04, "layers_by_cubic_or_hexagonal_stacking": "hhhhchhhh", "nearest_inequivalent_atoms": [{"element": "Zr", "height_ang": -5.34, "stacking": "hexagonal", "neighbours_ang": "9 Zr at 3.244, 3 Zr at 3.272"}, {"element": "Zr", "height_ang": -2.66, "stacking": "hexagonal", "neighbours_ang": "6 Zr at 3.245, 3 Zr at 3.250, 3 Zr at 3.272"}, {"element": "Zr", "height_ang": 0.0, "stacking": "cubic", "neighbours_ang": "6 Zr at 3.245, 6 Zr at 3.250"}]}, "perfect_crystal_r2SCAN": {"space_group": "P6_3/mmc (194)", "unstrained_cell_to_which_the_indices_refer": {"a_ang": 3.245, "b_ang": 3.245, "c_ang": 5.155, "alpha": 90.0, "beta": 90.0, "gamma": 120.0}, "bulk_modulus_at_fixed_shape_and_sites_GPa": 95, "stress_xx_yy_zz_GPa_tension_positive": [1.8, 1.8, 4.6], "atoms": [{"element": "Zr", "neighbours_ang": "12 Zr at 3.247"}]}, "structure_r2SCAN": {"space_group": "R-3m (166)", "cell_ang": [[3.245, 0.0, 0.0], [1.622, 2.81, 0.0], [-1.622, 0.937, 23.934]], "atoms_ang": ["Zr 0.000 0.000 -0.017", "Zr 3.245 1.873 2.637", "Zr 1.622 2.810 5.281", "Zr 3.245 1.873 7.964", "Zr 1.622 2.810 10.620", "Zr 1.622 0.937 13.275", "Zr 1.622 2.810 15.958", "Zr 1.622 0.937 18.602", "Zr 1.622 2.810 21.256"]}, "run_times": ["r²SCAN relaxation of the perfect crystal, in the DFT code (2 atoms): 15 s on 8 vCPUs (AMD EPYC).", "r²SCAN relaxation of a fault, with single points of it and of the perfect crystal, in the DFT code (9 atoms): 161 s on 16 vCPUs (AMD EPYC 9755).", "PBEsol search for the perfect crystal's volume, in the DFT code (2 atoms): 27 s on 8 vCPUs (Intel Xeon).", "PBEsol single points on r²SCAN's structures, in the DFT code (9 atoms): 101 s on 16 vCPUs (AMD EPYC 9755).", "RPBE search for the perfect crystal's volume, in the DFT code (2 atoms): 25 s on 8 vCPUs (Intel Xeon).", "RPBE single points on r²SCAN's structures, in the DFT code (9 atoms): 97 s on 16 vCPUs (Intel Xeon 6975P-C).", "LDA search for the perfect crystal's volume, in the DFT code (2 atoms): 25 s on 8 vCPUs (Intel Xeon).", "LDA single points on r²SCAN's structures, in the DFT code (9 atoms): 100 s on 16 vCPUs (AMD EPYC 9755)."]}